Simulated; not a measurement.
{"formula": "CeFeRhSi2", "space_group": "I-4m2", "property": "Mössbauer parameters", "of": {"nucleus": "57Fe"}, "method": {"name": "r²SCAN", "program": "dft", "known_error": "These runs use the DFT code's usual PAW data, as the ground state did."}, "notes": ["The parameters are for atoms at rest. Velocities are for the γ ray of 14.41 keV. The splitting has the sign of eQVzz, for the excited level's tabulated quadrupole moment Q of +160 mb (Stone, IAEA, INDC(NDS)-0833, 2021).", "The isomer shift is against α-iron, at room temperature, from the density at the nucleus by a straight line that is fitted to the measured shifts of 37 sites. A negative field opposes the moment. The field's orbital and dipolar parts are left out. It isn't given as a value for a metal that is under two thirds Fe or has a platinum metal, since in our tests it was 8 to 20 T too small in FeNi, FePt and FeRh, so a small one can even have the wrong sign.", "Spin–orbit coupling is left out, which can move the gradients at and beside Ce. In our tests it moved some heavy elements' by next to nothing, and Bi's in Bi₂Se₃ by over half.", "The gradients are those of the magnetic state, whose order, uneven filling of the orbitals or slight distortion can give a site a gradient or an asymmetry that the structure's symmetry forbids.", "The remaining notes are on the crystal's structure and ground state.", "r²SCAN leaves the 4f electron of trivalent Ce at the Fermi level, which can make an insulator a metal. A partly filled 4f shell has several states in r²SCAN, and a calculation can end in one that is up to 0.1 eV per atom above the lowest. r²SCAN puts the magnetic metals Cr, Fe and Co too low in energy beside many of their compounds, so one that has been made can seem unstable, most of all where that element is among its competing phases.", "r²SCAN can give a metal moments that are too large, or that the real one lacks, and can choose the wrong order."], "caution": "The crystal's structure or ground state is in some doubt; see the notes after the results.", "structure": {"cell": {"a": 4.081, "c": 9.849}, "sites": [["Ce", "2a", 0, 0, 0], ["Fe", "2c", 0, 0.5, 0.25], ["Rh", "2d", 0, 0.5, 0.75], ["Si", "4e", 0, 0, 0.3699]], "relaxed_in": "r²SCAN", "starting_structure": "a calculated one, made by putting other elements into a structure from the Materials Project or the Crystallography Open Database and relaxing it with the learned potential PET-OMat"}, "values": {"sites": {"Fe": {"isomer_shift_mm_per_s": 0.23, "quadrupole_splitting_mm_per_s": 0.12, "Vzz_1e21_V_per_m2": 0.69, "asymmetry": 0.38, "Vzz_axis": "at 34° to its shortest bond (to Si)", "contact_hyperfine_field_T": null, "spin_moment_in_atomic_sphere_μB": 1.48}}}, "ground_state": {"method": "r²SCAN", "program": "dft", "energy_above_hull_meV_per_atom": 15, "magnetic_order": "antiferromagnetic"}, "notes_on_the_results": {"notes": ["At Fe the calculation gives a contact hyperfine field of −1.8 T.", "By Löwdin's projections in the DFT code, Fe's d orbitals hold 6.94 electrons, and dxy + dx²−y² − (dxz + dyz)/2 − dz² is 0.00, with z along the axis of Vzz. These counts move charge from anions to cations, so they compare only between sites with like neighbours, and to about 0.03 electron. A positive imbalance makes Vzz more positive, but uneven p orbitals, which aren't counted, often outweigh it.", "The remaining notes are on the crystal's structure and ground state.", "In its magnetic order, a distortion strains the crystal by up to 0.3% and shifts atoms by up to 0.02 Å, which is averaged out in the structure that is given."]}, "run_times": {"this_property": ["r²SCAN single point with electric field gradients (10 atoms, 2,800 k-points, spin-polarised): 4.8 min on 16 vCPUs (Intel Xeon).", "r²SCAN single point with electric field gradients on a coarser k-mesh as a check (10 atoms, 1,152 k-points, spin-polarised): 3.0 min on 16 vCPUs (Intel Xeon).", "r²SCAN single point (10 atoms, 576 k-points, spin-polarised): 17 min on 16 vCPUs (Intel Xeon).", "Together these used 6.5 vCPU-hours."]}}